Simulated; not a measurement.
{"conductor": "VSi2 (C40)", "space_group": "P6_222 (180)", "shape": "a free-standing (0001) film", "atoms_in_the_bare_cut's_repeat": "V11Si22", "nominal_thickness_nm_at_r²SCAN's_lattice": 2.32, "series": ["The (0001) films of VSi2 (C40)"], "about": "The ballistic conductance counts the channels that are open along the current, with the atoms at rest. It's the most that this perfect periodic structure could pass, with ideal contacts, and isn't a resistivity: a real line conducts far less once it's longer than a mean free path, and roughness can scatter its surface's states most.", "method": "Plane-wave PAW DFT in VASP, in r²SCAN, PBEsol and RPBE, at 450 eV, with the datasets Si and V_pv, about 15 Å of vacuum and no dipole correction. The structure is r²SCAN's, and in PBEsol and RPBE it's scaled evenly to that method's own bulk volume, without being relaxed again. The self-consistent run, which gives the work function, has a Gaussian smearing of 0.06 eV, and k-points that span 60 Å or more. In its fixed potential we took the bands and their slopes at 111 k-points in r²SCAN. Our own script then continued each level linearly across its cell of that mesh, found the chemical potential at 300 K, and averaged the number of open channels over the electrons' energies. The bulk's values are calculated likewise, along the same direction. The nominal thickness is that of a layer that holds the conductor's atoms at the bulk's mean volume for an atom. The excess energy is at 0 K, over as much of the bulk crystal as its atoms make. 1 fΩ m² is 10⁻¹⁵ Ω m², and one quantum is 77.5 µS.", "structure_found_by": "It's a flat cut through the crystal. It keeps r²SCAN's bulk lattice along its plane, in the shortest repeat. PBEsol relaxed all its atoms, both as cut and from a shaken start with no symmetry. The shaken one ended no lower, to within 10 meV, so r²SCAN then relaxed the other. Longer repeats and other packings weren't searched, so it needn't be the lowest form, and a real film might reconstruct or break up. r²SCAN's relaxation has 0.1 eV of smearing, and k-points that span 40 Å or more. With those it also tried a start with parallel moments and one with mixed signs. The cell is 0.408 eV lower with moments, so it was relaxed again with them, and the other methods start from those. Each method's final run also started from larger moments, whose state is taken, with no further relaxation, if it's over 3 meV lower. Another magnetic order may be lower still.", "tests": "Our sums gave free electrons' exact conductance within 1% in one, two and three dimensions, but they can miscount at a node or a small gap, usually upwards, unless the mesh there is very fine. Several metals' bulk conductances are within about 1% of those that a second code, our DFT code, gave by another method, and CoSi's and CuAl2's within 3%. A finer mesh moved most tested bulks' by at most about 1%. In seven films, of Cu, Ru, Mo, NiAl, MoP, CoSi and NbAs, a cutoff of 600 eV, 5 Å more vacuum, denser k-points or a finer mesh for the bands moved r²SCAN's conductance by at most 1.1%, its excess energy by 0.4% and its work function by 0.03 eV (0.7%). ", "lab_check": "The conductance hasn't been checked against measurements. The work functions missed our check, on 24 clean faces of ten elements, in films of 1.5 nm or more, against Derry, Kern and Worth's recommended values (as arXiv:1902.07811 quotes them). On average r²SCAN's were 0.28 eV (5.9%) off, PBEsol's 0.20 eV (4.2%) and RPBE's 0.41 eV (8.7%), mostly too low, where our mark was 5%. Their changes between faces were 38 to 43% off, against a mark of 35%, though about 89% had the right sign.", "doubts": ["Some of these results are doubtful; see the notes after them."], "results": {"r²SCAN": {"ballistic_conductance_along": {"[11-20]": {"in_quanta_of_2e2_over_h_per_nm_of_width": 7.48, "per_area_of_the_cross_section_per_fOhm_m2": 0.25, "the_bulk's_per_fOhm_m2": 0.408, "over_the_bulk's": 0.612, "quanta_with_the_chemical_potential_shifted_by_eV": {"-0.2": 8.95, "-0.1": 8.4, "+0.1": 8.2, "+0.2": 8.99}, "percent_in_the_up_spin": 45, "conductivity_over_the_bulk's_if_all_states_had_one_lifetime": 0.671}, "[10-10]": {"in_quanta_of_2e2_over_h_per_nm_of_width": 7.55, "per_area_of_the_cross_section_per_fOhm_m2": 0.252, "the_bulk's_per_fOhm_m2": 0.402, "over_the_bulk's": 0.627, "quanta_with_the_chemical_potential_shifted_by_eV": {"-0.2": 8.91, "-0.1": 8.27, "+0.1": 8.27, "+0.2": 8.85}, "percent_in_the_up_spin": 47, "conductivity_over_the_bulk's_if_all_states_had_one_lifetime": 0.71}}, "density_of_states_at_the_chemical_potential_per_eV_and_atom_of_the_conductor": 0.419, "the_bulk's_density_of_states": 0.635, "work_function_eV": 4.04, "excess_energy_eV_per_atom": 0.14, "excess_energy_per_nominal_surface_J_m2": 2.08, "moments_in_the_atoms'_spheres_muB": {"least": -0.02, "most": 1.39, "sum": 4.57}}, "PBEsol": {"lengths_scaled_by": 0.9987, "ballistic_conductance_along": {"[11-20]": {"in_quanta_of_2e2_over_h_per_nm_of_width": 10.9, "per_area_of_the_cross_section_per_fOhm_m2": 0.364, "the_bulk's_per_fOhm_m2": 0.43, "over_the_bulk's": 0.845, "quanta_with_the_chemical_potential_shifted_by_eV": {"-0.2": 10.1, "-0.1": 9.78, "+0.1": 10.3, "+0.2": 8.88}, "percent_in_the_up_spin": 48, "conductivity_over_the_bulk's_if_all_states_had_one_lifetime": 0.741}, "[10-10]": {"in_quanta_of_2e2_over_h_per_nm_of_width": 10.9, "per_area_of_the_cross_section_per_fOhm_m2": 0.363, "the_bulk's_per_fOhm_m2": 0.424, "over_the_bulk's": 0.856, "quanta_with_the_chemical_potential_shifted_by_eV": {"-0.2": 9.82, "-0.1": 9.84, "+0.1": 10.1, "+0.2": 8.54}, "percent_in_the_up_spin": 49, "conductivity_over_the_bulk's_if_all_states_had_one_lifetime": 0.782}}, "density_of_states_at_the_chemical_potential_per_eV_and_atom_of_the_conductor": 0.68, "the_bulk's_density_of_states": 0.719, "work_function_eV": 4.16, "excess_energy_eV_per_atom": 0.16, "excess_energy_per_nominal_surface_J_m2": 2.39, "moments_in_the_atoms'_spheres_muB": {"least": -0.01, "most": 1.03, "sum": 2.4}}, "RPBE": {"lengths_scaled_by": 1.0118, "ballistic_conductance_along": {"[11-20]": {"in_quanta_of_2e2_over_h_per_nm_of_width": 9.63, "per_area_of_the_cross_section_per_fOhm_m2": 0.318, "the_bulk's_per_fOhm_m2": 0.417, "over_the_bulk's": 0.764, "quanta_with_the_chemical_potential_shifted_by_eV": {"-0.2": 9.66, "-0.1": 8.46, "+0.1": 9.42, "+0.2": 8.56}, "percent_in_the_up_spin": 47, "conductivity_over_the_bulk's_if_all_states_had_one_lifetime": 0.669}, "[10-10]": {"in_quanta_of_2e2_over_h_per_nm_of_width": 9.9, "per_area_of_the_cross_section_per_fOhm_m2": 0.327, "the_bulk's_per_fOhm_m2": 0.41, "over_the_bulk's": 0.797, "quanta_with_the_chemical_potential_shifted_by_eV": {"-0.2": 9.56, "-0.1": 8.71, "+0.1": 9.27, "+0.2": 8.12}, "percent_in_the_up_spin": 48, "conductivity_over_the_bulk's_if_all_states_had_one_lifetime": 0.741}}, "density_of_states_at_the_chemical_potential_per_eV_and_atom_of_the_conductor": 0.645, "the_bulk's_density_of_states": 0.732, "work_function_eV": 3.97, "excess_energy_eV_per_atom": 0.133, "excess_energy_per_nominal_surface_J_m2": 1.93, "moments_in_the_atoms'_spheres_muB": {"least": -0.01, "most": 1.18, "sum": 2.92}}}, "agreement_on_the_conductance_per_area": {"[11-20]": {"range_across_methods_as_percent_of_their_mean": 37, "it_is": "below the bulk's in every method"}, "[10-10]": {"range_across_methods_as_percent_of_their_mean": 35, "it_is": "below the bulk's in every method"}}, "inside_the_film": {"about": "In r²SCAN.", "layers": 11, "spacings_of_the_top_layers_in_the_bulk_and_here_A": [[2.107, 2.123], [2.107, 2.111], [2.107, 2.109]]}, "structure_in_r²SCAN": {"repeat_A": [[4.5326, 0.0, 0.0], [2.2663, 3.9254, 0.0]], "currents'_directions": {"[11-20]": [1.0, 0.0, 0.0], "[10-10]": [0.866, -0.5, 0.0]}, "atoms_A": [["Si", 6.823, 5.258, 7.466], ["Si", 2.242, 2.593, 7.466], ["V", 4.533, 3.925, 7.55], ["Si", 3.365, 3.281, 9.613], ["Si", 5.7, 4.57, 9.613], ["V", 1.133, 1.963, 9.627], ["Si", 3.375, 4.561, 11.728], ["Si", 5.691, 3.29, 11.728], ["V", 3.399, 1.963, 11.729], ["Si", 6.801, 5.203, 13.839], ["Si", 2.264, 2.648, 13.839], ["V", 4.533, 3.925, 13.835], ["Si", 3.372, 3.287, 15.943], ["Si", 5.693, 4.564, 15.943], ["V", 1.133, 1.963, 15.945], ["Si", 3.372, 4.564, 18.05], ["Si", 5.693, 3.287, 18.05], ["V", 3.399, 1.963, 18.05], ["Si", 6.799, 5.202, 20.157], ["Si", 2.266, 2.649, 20.157], ["V", 4.533, 3.925, 20.155], ["Si", 3.374, 3.288, 22.261], ["Si", 5.691, 4.562, 22.261], ["V", 1.133, 1.963, 22.265], ["Si", 3.371, 4.568, 24.372], ["Si", 5.694, 3.283, 24.372], ["V", 3.399, 1.963, 24.371], ["Si", 6.79, 5.199, 26.487], ["Si", 2.275, 2.651, 26.487], ["V", 4.533, 3.925, 26.473], ["Si", 3.432, 3.28, 28.634], ["Si", 5.633, 4.571, 28.634], ["V", 1.133, 1.963, 28.55]], "their_moments_muB": [-0.02, -0.02, 1.39, -0.02, -0.02, 0.18, -0.01, -0.01, 0.22, -0.01, -0.01, 0.17, 0.0, 0.0, 0.14, 0.0, 0.0, 0.13, 0.0, 0.0, 0.14, -0.01, -0.01, 0.17, -0.01, -0.01, 0.22, -0.02, -0.02, 0.18, -0.02, -0.02, 1.39]}, "notes_on_the_results": {"doubts": ["It has moments in r²SCAN, unlike the bulk in these runs. r²SCAN tends to overestimate a metal's moments, so they may be too large or spurious."]}, "run_times": ["r²SCAN relaxation of a bulk crystal, in VASP, 2 runs (9 atoms): 75 to 182 s each on 16 vCPUs (AMD EPYC, Intel Xeon).", "r²SCAN bands of a bulk crystal, in VASP (9 atoms): 498 s on 32 vCPUs (AMD EPYC).", "PBEsol relaxation of a bulk crystal, in VASP, 2 runs (9 atoms): 41 to 96 s each on 16 vCPUs (AMD EPYC).", "PBEsol bands of a bulk crystal, in VASP (9 atoms): 171 s on 32 vCPUs (AMD EPYC).", "RPBE relaxation of a bulk crystal, in VASP, 2 runs (9 atoms): 20 to 122 s each on 16 vCPUs (AMD EPYC, Intel Xeon).", "RPBE bands of a bulk crystal, in VASP (9 atoms): 220 s on 32 vCPUs (AMD EPYC).", "PBEsol relaxation of a film, in VASP, 2 runs (33 atoms): 429 to 1,912 s each on 32 vCPUs (AMD EPYC).", "r²SCAN relaxation of a film, in VASP, 2 runs (33 atoms): 1,088 to 4,778 s each on 32 vCPUs (AMD EPYC, Intel Xeon).", "r²SCAN single point of a film, in VASP, 3 runs (33 atoms): 3,033 to 4,051 s each on 32 vCPUs (AMD EPYC, Intel Xeon).", "r²SCAN bands of a film, in VASP (33 atoms): 9,062 s on 32 vCPUs (AMD EPYC).", "r²SCAN single point of a bulk crystal, in VASP (9 atoms): 181 s on 16 vCPUs (AMD EPYC).", "PBEsol bands of a film, in VASP (33 atoms): 3,277 s on 32 vCPUs (Intel Xeon).", "PBEsol single point of a film, in VASP (33 atoms): 1,352 s on 32 vCPUs (Intel Xeon).", "PBEsol single point of a bulk crystal, in VASP (9 atoms): 67 s on 16 vCPUs (AMD EPYC).", "RPBE bands of a film, in VASP (33 atoms): 3,695 s on 32 vCPUs (Intel Xeon).", "RPBE single point of a film, in VASP (33 atoms): 1,507 s on 32 vCPUs (AMD EPYC).", "RPBE single point of a bulk crystal, in VASP (9 atoms): 120 s on 16 vCPUs (Intel Xeon)."]}